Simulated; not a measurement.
{"series": "Capture at the levels of Mg_Hf–Sr_Hf in Hf₀.₅Zr₀.₅O₂ in hafnia's polar orthorhombic form, with Hf and Zr in alternate (001) planes", "what_changes": "the charge", "about": "These values are gathered from the members' own records, and the series may have further members that aren't given here. A pair of members is compared in the methods that have both. The methods disagree on it if two put it in opposite orders, each by more than any stated margin, and it's otherwise too close to tell if one is within that margin. Signs are counted likewise. A percentage is null where the mean size is within the margin. Agreement between methods doesn't show that they're right.", "quantities": [{"quantity": "the level above the valence band, in eV", "methods_and_checks": ["DFT, in supercells of 120 to 224 sites, with the screened hybrid HSE06, r²SCAN with 1/ε∞ of exact exchange (DD-r²SCAN), the middle-range hybrid HISS and plain r²SCAN. Each has its own band edges and its own curves, along the line between the two charges' minima. A small v is a vacancy. HSE06's levels passed their lab check, missing 55 measured ones, mostly in Si, Ge and GaN, by 0.13 eV on average (10% of the gap), while HISS's and r²SCAN's failed it. HSE06's differences within a host missed by 0.14 eV, nearly their own mean size, its only three in oxides were about 0.4 eV too shallow, and no gate oxide or silicon nitride was checked."], "members": [{"member": "(+2/+1)", "note": "Its own record has further notes. It's outside the gap in r²SCAN. The search for starts, in HSE06 or r²SCAN, met a state well under its own lowest Mg_Hf–Sr_Hf(+2), at this charge or another, in which the host had rearranged further or another defect had formed. That state wasn't taken as a start.", "HSE06": 0.49, "DD-r²SCAN": 0.86, "HISS": 0.94, "r²SCAN": -0.17}, {"member": "(+1/0)", "note": "Its own record has further notes."}, {"member": "(-2/-3)", "note": "-3 is never the stable charge. Its own record has further notes.", "HSE06": 2.27, "DD-r²SCAN": 2.43, "HISS": 2.86, "r²SCAN": 1.24}]}, {"quantity": "the mean of the two charges' relaxation energies, in eV"}, {"quantity": "the classical barrier to capturing an electron, in eV, where the level is in the gap and the curves give one under 2.5", "methods_and_checks": ["DFT, in supercells of 120 to 224 sites, with the screened hybrid HSE06, r²SCAN with 1/ε∞ of exact exchange (DD-r²SCAN), the middle-range hybrid HISS and plain r²SCAN. Each has its own band edges and its own curves, along the line between the two charges' minima. A small v is a vacancy. These missed their lab check: half of 16 in HSE06 were 0.12 to 2.3 eV where the measured activation energy is under 0.09, so a high one doesn't show that the real capture is slow."], "members": [{"member": "(+2/+1)", "note": "Its own record has further notes. HSE06's and DD-r²SCAN's rest on an extended curve."}, {"member": "(+1/0)", "note": "Its own record has further notes."}, {"member": "(-2/-3)", "note": "-3 is never the stable charge. Its own record has further notes. HSE06's, DD-r²SCAN's, HISS's and r²SCAN's rest on an extended curve.", "HSE06": 0.04, "DD-r²SCAN": 0.0}]}, {"quantity": "the classical barrier to capturing a hole, in eV, where the level is in the gap and the curves give one under 2.5", "methods_and_checks": ["DFT, in supercells of 120 to 224 sites, with the screened hybrid HSE06, r²SCAN with 1/ε∞ of exact exchange (DD-r²SCAN), the middle-range hybrid HISS and plain r²SCAN. Each has its own band edges and its own curves, along the line between the two charges' minima. A small v is a vacancy. These missed their lab check: half of 16 in HSE06 were 0.12 to 2.3 eV where the measured activation energy is under 0.09, so a high one doesn't show that the real capture is slow."], "members": [{"member": "(+2/+1)", "note": "Its own record has further notes. DD-r²SCAN's rests on an extended curve.", "DD-r²SCAN": 0.03, "HISS": 0.03}, {"member": "(+1/0)", "note": "Its own record has further notes. HSE06's, DD-r²SCAN's and r²SCAN's rest on an extended curve."}, {"member": "(-2/-3)", "note": "-3 is never the stable charge. Its own record has further notes.", "HSE06": 0.04, "DD-r²SCAN": 0.02, "HISS": 0.04}]}]}